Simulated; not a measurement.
{"formula": "Ba2ZrSnO6", "space_group": "Fm-3m", "property": "Seebeck coefficient against doping and temperature", "of": {"carriers": "holes"}, "method": {"name": "Boltzmann equation at a constant relaxation time, on HSE06's bands with spin–orbit coupling, as our own script fitted them to its levels and r²SCAN's", "program": "The DFT code and BoltzTraP2 26.3.1", "known_error": "In our only tests with gaps over 1 eV in r²SCAN, on three oxides and TiCoSb, whose gaps reach 2.2 eV, it fell short of all 14 measured coefficients, typically by a third."}, "notes": ["BoltzTraP2 interpolated the bands from 75 k-points that symmetry leaves distinct, and misses further points near the edges by about 1 meV.", "Each mass is that of one parabolic band with as many holes and the same conductivity or Seebeck coefficient.", "While one sign of carrier conducts, the coefficient depends on how the relaxation time changes with energy, and not on its length. The second set of values has scattering in proportion to the density of states, which in doped crystals missed measurements by more, nearly always falling short, and sometimes had the wrong sign.", "Doping only moves the Fermi level in the static crystal's bands, which is crude at 10²¹ per cm³. Phonon drag and polarons are left out, and whether the crystal can be so doped or so heated isn't calculated.", "The remaining notes are on the crystal's structure and ground state.", "The gap in r²SCAN is typically 20 to 30% too narrow, by our tests."], "caution": "Some of these results are doubtful; see the notes after them.", "values": {"net_doping_per_cm3": [1e+18, 1e+19, 1e+20, 1e+21], "seebeck_coefficient_microvolt_per_K": {"300 K": [734, 536, 340, 155], "600 K": [806, 608, 410, 213], "900 K": [842, 643, 445, 247]}, "seebeck_coefficient_with_scattering_by_density_of_states_microvolt_per_K": {"300 K": [669, 472, 282, 132], "600 K": [777, 578, 382, 193], "900 K": [816, 617, 419, 223]}, "conductivity_over_relaxation_time_1e18_per_ohm_m_s": {"300 K": [0.015, 0.15, 1.5, 14], "600 K": [0.014, 0.14, 1.4, 14], "900 K": [0.013, 0.13, 1.3, 12]}, "fermi_level_below_the_valence_band_top_eV": {"300 K": [-0.15, -0.09, -0.03, 0.05], "600 K": [-0.36, -0.24, -0.12, 0.01], "900 K": [-0.59, -0.41, -0.23, -0.04]}, "conductivity_mass_in_electron_masses": {"300 K": [1.9, 1.9, 1.9, 2.0], "600 K": [2.0, 2.0, 2.0, 2.1], "900 K": [2.2, 2.2, 2.2, 2.3]}, "seebeck_mass_in_electron_masses": {"300 K": [6.4, 6.4, 6.5, 6.4], "600 K": [5.6, 5.6, 5.6, 5.4], "900 K": [4.9, 4.9, 4.9, 4.8]}, "highest_power_factor_over_relaxation_time_1e10_W_per_m_K2_s": {"300 K": 35, "600 K": 62, "900 K": 76}, "doping_at_that_power_factor_per_cm3": {"300 K": 1e+21, "600 K": 1e+21, "900 K": 1e+21}, "seebeck_coefficient_at_that_power_factor_microvolt_per_K": {"300 K": 155, "600 K": 213, "900 K": 247}, "gap_of_these_bands_eV": 5.85}, "structure": {"cell": {"a": 8.332}, "sites": [["Ba", "8c", 0.25, 0.25, 0.25], ["Zr", "4a", 0, 0, 0], ["Sn", "4b", 0.5, 0.5, 0.5], ["O", "24e", 0.2514, 0, 0]], "relaxed_in": "r²SCAN", "starting_structure": "a calculated one from the Materials Project"}, "ground_state": {"method": "r²SCAN", "program": "dft", "energy_above_hull_meV_per_atom": 0, "magnetic_order": "none"}, "notes_on_the_results": {"notes": ["The bands are r²SCAN's, corrected by a fit to HSE06's own levels at 52 k-points. Near the edges the fit misses a point that is left out of it by about 7 meV, on average.", "The bands have a gap of 5.85 eV, against a gap of 4.79 eV in r²SCAN with spin–orbit coupling.", "Within 0.3 eV of their top, the valence bands have maxima at Γ (one valley, shared by 2 bands) and at Γ (one valley, 0.02 eV lower). Near the conduction band's bottom the fit misses one of HSE06's own levels by 36 meV.", "The highest power factor is sought among the dopings of 10¹⁷ to 10²¹ per cm³ that give the coefficient the carriers' own sign, and leave the Fermi level within 0.5 eV of the gap. At 300, 600 and 900 K it is still rising at one of those limits."]}, "run_times": {"this_property": ["r²SCAN+SOC single point with band energies, 3 runs (10 atoms, 4×4×4 k-mesh): from 14 s (bands at 4 k-points) to 25 s (bands at 20 k-points) on 4 vCPUs (Intel Xeon), summing to 61 s.", "r²SCAN+SOC single point with band energies (10 atoms, 4×4×4 k-mesh, bands at 63 k-points): 12 s on 16 vCPUs (Intel Xeon).", "Gaussian-process model of a hybrid's correction to the bands, 3 runs: 1 to 2 s each on 4 vCPUs (AMD EPYC), summing to 4 s.", "HSE06+SOC single point with band energies, 2 runs (10 atoms, 3×3×3 k-mesh, light settings): 70 s (bands at 20 k-points) and 74 s (bands at 28 k-points) on 16 vCPUs (Intel Xeon).", "BoltzTraP2, band interpolation and Boltzmann transport (10 atoms, 15 bands, 75 irreducible k-points): 7 s on 4 vCPUs (AMD EPYC).", "BoltzTraP2, band interpolation and search for valleys (10 atoms, 15 bands, 75 irreducible k-points): 3 s on 4 vCPUs (AMD EPYC).", "Together these used 47 vCPU-minutes."]}}